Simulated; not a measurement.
{"formula": "CaAlAs", "space_group": "Cmcm", "property": "optical response and colour of a metal", "method": {"name": "r²SCAN", "program": "dft", "known_error": "In our tests on 21 metals, its reflectance near 633 nm missed the measured one by 4 percentage points in the median, but by 19 to 28 in copper, TiN and AuAl₂, and in an earlier test by 38 in VN."}, "notes": ["The spectrum is that of independent particles, without local fields or spin–orbit coupling. The free electrons' damping isn't calculated, but taken as 0.1 eV. The transitions between bands are smeared by 0.1 eV, and their lifetimes, which would smooth peaks and dips, are left out.", "A reflectance is a flat surface's at normal incidence, and the colour is that of its mirror reflection in daylight. They and ε are means over polarisations. The film is free-standing and has that mean ε, and the sunlight is AM1.5G. The sphere is far smaller than the wavelength, and a value for a range is a mean over photon energy."], "caution": "Some of these results are doubtful; see the notes after them.", "values": {"unscreened_plasma_energy_of_free_electrons_eV": null, "polarisation_of_plasmon_and_onset": "none, as they are those of the mean ε", "lowest_plasmon_eV": null, "interband_onset_eV": null, "reflectance_percent": {"450 nm": 42, "550 nm": 37, "633 nm": 36, "650 nm": 35}, "permittivity_at_633_nm": {"ε1": 14, "ε2": 4.6}, "interband_ε2": {"0.5 eV": 3.8, "0.75 eV": 2.2, "1 eV": 2.1, "1.25 eV": 1.9, "1.5 eV": 2.8, "2 eV": 4.9, "3 eV": 13, "5 eV": 9.1}, "colour_CIELAB": {"L*": 68, "a*": -1, "b*": -5, "C*": 5}, "sunlight_absorbed_by_an_opaque_piece_percent": 65, "daylight_through_a_10_nm_film_percent": 41, "width_of_hyperbolic_range_eV": 0.0, "absorption_of_a_small_sphere_in_water_um2_per_um3": {"400 to 700 nm": 6.2, "700 to 1350 nm": 1.7}, "mean_interband_ε2_from_800_to_2500_nm": 2.3}, "structure": {"cell": {"a": 3.867, "b": 16.081, "c": 4.662}, "sites": [["Ca", "4c", 0, 0.1693, 0.25], ["Al", "4c", 0, 0.9614, 0.25], ["As", "4c", 0, 0.3563, 0.25]], "relaxed_in": "r²SCAN", "starting_structure": "a calculated one from the Alexandria database"}, "ground_state": {"method": "r²SCAN", "program": "dft", "energy_above_hull_meV_per_atom": 82, "magnetic_order": "none"}, "notes_on_the_results": {"notes": ["In this method it is a semimetal, whose few free carriers depend on how the Fermi level is smeared. Their plasma energy comes out about 1.0 eV (0.6 along a, 0.7 along b and 1.4 along c), which is too rough to count as a value, and the plasmon gets none either.", "Up to 8 eV, the mean ε₂ of the transitions between bands has a local peak of 16 at 3.4 eV. It is already over 1 at 0.3 eV, the lowest energy that is looked at, so no onset is given.", "At 633 nm, depending on the polarisation, it reflects 37% along a, 38% along b and 32% along c, a contrast of 6 points.", "The absorption of a small sphere of it in water has no strong, clear peak between 0.5 and 5 eV, but rises to 55 μm² per μm³ by 5 eV. The sphere's plasmon needs ε₁ near −3.5 and a small ε₂.", "From 4.57 eV to 5.26 eV, ε₁ is negative for one polarisation and positive for another, and that is the widest of several such stretches. But to count as hyperbolic it has to be larger in size than ε₂ in both, and no such range is 0.05 eV wide. Within that stretch it comes nearest at 5.04 eV, where ε is −3.9 + 8.1i along a, −5.1 + 10i along b and 0.87 + 8.2i along c."]}, "run_times": {"this_property": ["r²SCAN single point with independent-particle optics (6 atoms, 450 k-points, 225-point k-mesh for the optics, 80 bands, k·p interpolation between the k-points): 80 s on 4 vCPUs (Intel Xeon)."]}}